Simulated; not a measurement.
{"formula": "Y3Ni2Sn3", "space_group": "Cmcm", "property": "relaxed structure and formation energy", "method": {"name": "r²SCAN", "program": "dft", "known_error": "On alloys and other crystals with few anions or none in our tests, it missed measured formation enthalpies by 0.05 eV per atom and volumes by 1.5% on average. Its competing phases and elements may have used any of our builds. Put on one zero, their energies agreed within 0.13 meV per atom in nine of ten, but about one magnetic run in fifty ended in another state."}, "notes": ["A learned potential took the relaxation's first steps, and DFT finished it. No distortion of lower symmetry was looked for, except any that an order of spins or orbitals brings, so the crystal may be unstable against one.", "The values with spin–orbit coupling rest on a further run, with no atom moved. All the others leave it out.", "The hull is built from a list of measured and predicted phases of these elements, in the same method. Most of those were relaxed by a learned potential and then loosely by DFT, which in a few left the potential's cell as it was.", "In our tests the cohesive energies of 22 transition metals missed by 0.4 eV per atom on average, and a compound carries its elements' errors in proportion.", "The states at the Fermi level are averaged over about 0.1 eV.", "A label such as Y1 counts that element's sites, in the structure's order.", "The formation energy is relative to hcp Y (ferromagnetic in r²SCAN, unlike the real metal; the moments lower that metal by about 40 meV per Y atom), ferromagnetic fcc Ni and grey Sn.", "Our list of phases has no other structure of this formula, so none was compared.", "r²SCAN puts grey tin, the reference for Sn, about 0.1 eV per atom too far below white tin, the metal (against the real difference in Mehl et al., arXiv:2010.07168). So a metal's formation energy can be about 0.1 eV too high for each Sn atom, as our fit to measured intermetallics also finds, with a wide scatter. That changes its energy above the hull only where elemental Sn is a competing phase."], "values": {"formation_energy_eV_per_atom": -0.742, "energy_above_hull_meV_per_atom": 2, "cohesive_energy_eV_per_atom": 4.67, "band_gap_eV": 0.0, "states_at_fermi_level_per_eV_per_atom": 0.37, "unenhanced_sommerfeld_coefficient_mJ_per_K2_per_mol_of_atoms": 0.88, "density_g_per_cm3": 6.96, "volume_Å3_per_atom": 22.09, "magnetic_order": "none", "formation_energy_with_spin_orbit_eV_per_atom": -0.743, "band_gap_with_spin_orbit_eV": 0.0, "states_at_fermi_level_with_spin_orbit_per_eV_per_atom": 0.37, "dimensions_of_bonding": 3, "is_polar": false, "nearest_neighbours_Å": {"Ni–Sn": 2.55, "Y–Ni": 3.06, "Y–Sn": 3.1}, "neighbours": {"Y1": "5 Sn (2 at 3.10, 2 at 3.17 and 1 at 3.20 Å), 4 Ni at 3.16 Å and 6 Y (2 at 3.65 and 4 at 3.86 Å)", "Y2": "4 Ni (1 at 3.06, 2 at 3.20 and 1 at 3.47 Å), 7 Sn at 3.14 to 3.36 Å and 4 Y (1 at 3.65, 1 at 3.70 and 2 at 3.86 Å)", "Ni": "4 Sn (2 at 2.55, 1 at 2.63 and 1 at 2.75 Å) and 6 Y at 3.06 to 3.47 Å", "Sn1": "2 Ni at 2.63 Å (110° apart) and 7 Y (2 at 3.10, 4 at 3.14 and 1 at 3.20 Å)", "Sn2": "3 Ni (2 at 2.55 and 1 at 2.75 Å), 1 Sn at 3.07 Å and 6 Y at 3.16 to 3.36 Å"}, "shortest_distances_of_other_pairs_Å": {"Ni–Ni": 3.95}, "lowest_mixture_of_other_formulas": [{"formula": "YNiSn", "space_group": "Pnma", "share_of_atoms": 0.75, "formation_energy_eV_per_atom": -0.708, "structure_is_from": "the Materials Project"}, {"formula": "YSn", "space_group": "Cmcm", "share_of_atoms": 0.25, "formation_energy_eV_per_atom": -0.853, "structure_is_by_analogy": true}], "energy_above_that_mixture_meV_per_atom": 2}, "structure": {"cell": {"a": 4.416, "b": 10.758, "c": 14.88}, "sites": [["Y", "4c", 0, 0.1416, 0.25], ["Y", "8f", 0, 0.42, 0.11], ["Ni", "8f", 0, 0.2952, 0.605], ["Sn", "4c", 0, 0.8445, 0.25], ["Sn", "8f", 0, 0.1328, 0.0373]], "relaxed_in": "r²SCAN", "before_relaxation": {"source": "a calculated one from the Alexandria database", "space_group": "Cmcm", "cell": {"a": 4.444, "b": 10.811, "c": 14.937}, "sites": [["Y", "4c", 0, 0.1428, 0.25], ["Y", "8f", 0, 0.4218, 0.1106], ["Ni", "8f", 0, 0.2944, 0.6059], ["Sn", "4c", 0, 0.847, 0.25], ["Sn", "8f", 0, 0.1328, 0.0373]]}}, "notes_on_the_results": {"notes": ["The relaxed crystal is itself among the listed phases, one from Alexandria.", "No lower state came from starting with parallel or opposed spins."]}, "run_times": {"relaxation_and_ground_state": ["The learned potential PET-OMat, first guess at the structure, which DFT may not use (16 atoms): 10 s on 4 vCPUs (Intel Xeon).", "r²SCAN single point, 2 runs (16 atoms): 18 s (96 k-points, light settings) and 33 s (30 k-points, spin-polarised) on 4 vCPUs (AMD EPYC).", "r²SCAN single point, 9 runs: from 15 s (16 atoms, 96 k-points, spin-polarised, light settings) to 37 s (32 atoms, 48 k-points, spin-polarised, light settings) on 16 vCPUs (AMD EPYC), summing to 3.2 min.", "r²SCAN relaxation (16 atoms, 120 k-points, 6 steps): 20 s on 16 vCPUs (AMD EPYC).", "r²SCAN single point with band energies (16 atoms, 180 k-points, bands at 150 k-points): 27 s on 16 vCPUs (AMD EPYC).", "r²SCAN single point with density of states (16 atoms, 54 k-points, 432-point k-mesh for the density of states): 17 s on 16 vCPUs (AMD EPYC).", "r²SCAN+SOC single point with density of states (16 atoms, 54 k-points, 432-point k-mesh for the density of states): 46 s on 16 vCPUs (AMD EPYC).", "Together these used 85 vCPU-minutes."]}}